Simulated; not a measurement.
{"formula": "W3MoS8", "space_group": "P-6m2", "property": "a calculation that gave no result", "of": {"calculation": "full electron–phonon transport", "settings": {"carriers": "electrons"}}, "method": {"name": "An attempt at the Boltzmann equation with all phonons and electron–phonon matrix elements in PBEsol at the structure given", "program": "ABINIT 10.8.3, and our DFT code for HSE06's bands"}, "caution": "The crystal's structure or ground state is in some doubt; see the notes after the results.", "structure": {"cell": {"a": 3.171, "c": 24.954}, "sites": [["W", "1a", 0, 0, 0], ["W", "2h", "1/3", "2/3", 0.2503], ["Mo", "1b", 0, 0, 0.5], ["S", "2g", 0, 0, 0.1877], ["S", "2g", 0, 0, 0.3129], ["S", "2h", "1/3", "2/3", 0.0626], ["S", "2h", "1/3", "2/3", 0.4376]], "relaxed_in": "r²SCAN+rVV10", "starting_structure": "an ordered model of a disordered alloy, made by putting other elements into a structure from the Materials Project or the Crystallography Open Database and relaxing it with the learned potential PET-OMat"}, "ground_state": {"method": "r²SCAN+rVV10", "program": "our DFT code", "energy_above_hull_meV_per_atom": 0, "magnetic_order": "none"}, "notes_on_the_results": {"notes": ["The script that sets up and analyses its runs stopped with an error, which tells nothing about the crystal or the program.", "The remaining notes are on the crystal's structure and ground state.", "At its size, the gap in r²SCAN+rVV10 is typically 20 to 40% too narrow, by our tests, and can be under half the real one."]}, "run_times": {"this_calculation": ["ABINIT, PBEsol search for band valleys with its ground state (12 atoms, bands with spin–orbit coupling): 67 min on 32 vCPUs (AMD EPYC).", "ABINIT, PBEsol DFPT electron–phonon coupling with its ground state and iterative Boltzmann mobilities, unfinished (12 atoms, 50-point q-mesh, bands with spin–orbit coupling): 11 h on 60 vCPUs (AMD EPYC)."]}}